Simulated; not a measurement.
{"material": "amorphous SiO₂/largely crystalline HfO₂ with an oxide layer of 75% P and 25% In", "family": "dipole layers between amorphous silica and largely crystalline hafnia", "design": {"dopant": "P", "codopant": "In", "share": 25}, "added_cations_1e14_per_cm2": {"In": 1.81, "P": 5.44}, "method": "Learned potentials made this structure. NEP89 quenched the two films, and PET-MAD relaxed them, and then, with every mass set to 25 u, melted the middle of the stack at 5000 K, held it at 3200 K for 4.5 ps, cooled it to 1400 K in 9 ps and then to 100 K, and relaxed it. r²SCAN at 500 eV (PAW, Γ point, dipole correction) then relaxed it for up to 12 steps, towards 0.12 eV/Å. Atoms tagged 0 stayed where the potentials put them, and those tagged 2 moved as one body. The undoped stacks' and crystalline oxides' values were calculated beforehand in the DFT code, with the same PAW files. A threshold shift is the vacuum step of a blank, which is the same stack with a layer of HfO₂, less this stack's. In trials with P alone, no chain of bonds joined the silica to the hafnia in 3 of 16 cells. The shift of such a cell is that of two separate faces with the oxide between them, and not of a bonded gate stack.", "check_against_measurements": "This method missed its check: for six elements, differences between mean shifts were 0.32 V off, where 0.25 was allowed and predicting no change gives 0.44. That supports a large change's direction, and not its size. The other quantities are unchecked. No measured shift was compared for In. No measured shift was compared for P.", "limits": "There is no silicon channel, gate metal or fixed charge, and the layer was put at the interface by hand. The potentials have no explicit long-range electrostatics. PET-MAD's energies favour large dipoles more than r²SCAN's do, so it probably exaggerates differences between layers. The slab's free faces can set its gap. The melt's height is fixed by an assumed volume for each oxide, which the added thickness mostly repeats.", "note": "This is one small glass. Its step scatters from glass to glass by 0.6 to 1.2 V, depending on the layer, so only the mean of many is a prediction. A state's shares are as the DFT code divides it among the atoms, and another division would give other shares.", "zero_of_the_shifts": "The blank only adds HfO₂ to HfO₂, which should shift nothing, yet its vacuum step lies 0.26 ± 0.05 V from that of the stack with no layer, for an unknown cause. So the zero of these shifts is unsure by about that much, and those from the blank were mostly more negative than the measured ones.", "threshold_shift_of_all_cells_V": {"mean": -0.354, "standard_error": 0.098, "cells": 124, "mean_from_the_stack_with_no_layer": -0.081}, "r2SCAN": {"vacuum_step_hafnia_less_silica_eV": -0.282, "slab_gap_eV": 3.07, "highest_filled_state_shares": {"O": 0.95, "Si": 0.0, "Hf": 0.04, "P": 0.0, "In": 0.0}, "lowest_empty_state_shares": {"O": 0.56, "Si": 0.08, "Hf": 0.0, "P": 0.0, "In": 0.36}, "threshold_shift_V": -1.721, "largest_force_left_eV_per_angstrom": 0.087, "dopants": {"In": {"effective_coordination_number": 3.74, "oxygen_bond_angstrom": 2.042, "share_of_its_oxygens_on_Si": 0.38, "share_of_its_oxygens_on_Hf": 0.38}, "P": {"effective_coordination_number": 3.96, "oxygen_bond_angstrom": 1.531, "share_of_its_oxygens_on_Si": 0.21, "share_of_its_oxygens_on_Hf": 0.71}}, "Si_O_Si_bridges": 43, "oxygens_on_one_Si": 10, "O_O_bonds": 0}, "structure_from_the_learned_potentials": {"cell_angstrom": [10.5, 10.5, 31.0], "elements": "O O Si O Si Si Si O O O O Si O O O O O O O Si O Si O Si O Si Si O O Si O Si O O O O O Si O O Si O Si Si O O Si O O O O Si Si O O O Si O Si O O O O O O O O Si O Si Si O Hf O O Hf O Hf O O Hf O Hf O O O O O Hf Hf O O Hf O O O O Hf O O Hf O O O O O O O Hf Hf O O O O Hf O Hf O Hf Hf O O Hf Hf Hf O O Hf O O Hf O Hf O O O O Hf O Hf O O O O P In O O P O In O O O O O O O O O P O O O O P P O O P", "tags": "01110001101101101001010101101101101111000100010111111011000110001001110122111111122221211221121121211211112212212122222112221121222221112211212111111111111111111111111111", "positions_angstrom": [[1.367, 3.552, 9.394], [0.938, 4.997, 12.961], [6.776, 5.066, 9.928], [4.962, 3.96, 12.2], [2.68, 0.043, 7.599], [1.785, 3.06, 7.898], [7.221, 2.867, 6.283], [3.832, 0.546, 12.415], [9.169, 7.997, 11.253], [1.906, 1.447, 7.831], [6.133, 9.722, 11.646], [4.955, 5.594, 12.269], [5.672, 4.278, 8.986], [0.32, 9.271, 15.121], [5.852, 6.354, 13.424], [3.459, 10.0, 8.945], [3.47, 6.196, 12.704], [0.466, 3.497, 6.973], [2.461, 7.602, 8.925], [2.769, 1.581, 13.128], [6.526, 1.433, 5.882], [1.977, 5.885, 12.045], [8.234, 2.994, 7.635], [7.003, 0.206, 10.676], [9.153, 5.465, 6.905], [5.708, 7.832, 14.168], [8.702, 1.52, 12.704], [6.089, 9.77, 7.116], [8.417, 0.745, 11.296], [4.576, 9.639, 12.125], [8.081, 5.749, 9.223], [0.213, 8.466, 11.167], [2.089, 2.46, 11.905], [5.876, 3.805, 6.496], [1.607, 0.742, 13.888], [1.184, 7.155, 11.441], [5.863, 6.06, 10.915], [2.486, 3.377, 10.615], [10.291, 7.312, 8.218], [7.688, 7.738, 7.693], [4.943, 3.433, 7.806], [9.466, 0.486, 13.689], [8.811, 6.591, 8.026], [9.366, 3.856, 6.753], [3.839, 0.305, 6.451], [3.797, 8.65, 11.082], [5.399, 0.698, 6.848], [3.98, 2.862, 10.204], [9.594, 2.896, 12.676], [4.995, 7.706, 15.633], [2.557, 4.955, 10.884], [10.018, 4.306, 13.411], [6.91, 2.204, 14.847], [5.242, 8.067, 8.906], [7.035, 3.755, 10.842], [3.41, 2.464, 14.306], [3.756, 8.474, 9.477], [8.5, 3.417, 5.363], [6.584, 8.789, 8.283], [6.004, 1.49, 10.634], [8.812, 5.329, 13.255], [1.533, 9.385, 7.302], [3.312, 3.668, 7.596], [7.314, 9.8, 9.332], [4.639, 8.826, 13.51], [0.505, 9.265, 9.695], [5.182, 1.82, 8.038], [0.377, 10.234, 13.786], [7.202, 1.729, 13.332], [5.506, 3.003, 10.912], [1.046, 8.33, 8.481], [0.594, 9.393, 12.437], [8.428, 9.656, 24.102], [4.93, 0.591, 25.63], [8.428, 2.339, 15.432], [8.149, 0.231, 20.148], [1.417, 4.318, 22.025], [2.092, 7.437, 18.721], [8.38, 3.819, 22.06], [1.611, 7.312, 20.669], [10.265, 3.336, 21.324], [10.175, 5.523, 23.821], [1.423, 4.404, 24.106], [3.178, 0.268, 23.818], [3.176, 5.515, 23.812], [4.08, 5.448, 15.859], [10.178, 0.273, 23.81], [10.217, 10.116, 19.983], [4.156, 3.445, 15.889], [6.677, 6.991, 25.203], [1.425, 0.59, 25.631], [3.093, 4.103, 19.645], [0.374, 1.325, 18.827], [1.423, 3.032, 25.581], [5.378, 3.298, 17.428], [4.931, 9.419, 21.953], [4.922, 3.033, 25.585], [6.892, 4.378, 17.964], [3.175, 2.989, 23.624], [8.055, 6.652, 21.315], [3.831, 0.311, 19.387], [8.424, 5.843, 25.637], [1.598, 9.462, 22.03], [4.16, 1.608, 20.763], [0.791, 3.399, 18.991], [1.292, 1.951, 20.977], [10.176, 8.246, 23.624], [6.676, 8.244, 23.62], [6.577, 3.068, 21.512], [10.177, 6.993, 25.209], [4.927, 5.842, 25.626], [4.923, 6.956, 21.253], [10.178, 2.997, 23.623], [9.271, 1.984, 20.022], [3.177, 6.988, 25.199], [3.177, 8.241, 23.616], [10.178, 1.74, 25.204], [6.678, 0.272, 23.813], [6.678, 1.738, 25.208], [2.999, 3.076, 21.457], [3.345, 8.89, 19.654], [8.428, 0.59, 25.63], [1.426, 9.655, 24.102], [3.177, 1.738, 25.209], [10.426, 8.69, 21.349], [4.85, 3.99, 22.015], [8.426, 8.285, 25.576], [3.328, 8.116, 21.572], [4.926, 8.283, 25.574], [8.429, 3.032, 25.578], [4.926, 4.4, 24.106], [6.678, 5.519, 23.814], [8.427, 4.407, 24.108], [6.845, 1.165, 21.163], [6.291, 1.023, 15.82], [6.787, 3.901, 19.763], [1.429, 8.283, 25.575], [4.928, 9.654, 24.102], [10.412, 2.298, 16.923], [6.492, 8.098, 21.504], [1.429, 5.842, 25.632], [8.483, 9.439, 21.874], [6.672, 2.993, 23.627], [2.228, 0.805, 18.512], [2.052, 4.118, 18.521], [8.213, 7.168, 12.814], [1.209, 8.438, 17.277], [2.592, 3.495, 17.227], [6.431, 0.266, 17.187], [10.252, 3.954, 15.035], [7.674, 7.953, 17.924], [9.792, 5.076, 20.273], [8.692, 4.148, 17.041], [9.318, 8.052, 16.681], [9.729, 7.522, 19.709], [6.121, 6.212, 17.211], [7.051, 8.93, 19.686], [1.647, 5.578, 18.215], [3.878, 7.111, 17.759], [7.965, 6.114, 18.852], [10.448, 9.074, 16.644], [5.04, 0.368, 17.818], [7.476, 0.829, 18.146], [10.14, 10.364, 17.345], [5.983, 3.469, 14.916], [8.907, 6.265, 20.099], [9.495, 3.186, 16.168], [7.24, 8.303, 14.16], [6.718, 9.333, 16.783], [4.725, 6.582, 16.639]]}, "structure_after_r2SCAN": {"cell_angstrom": [10.5, 10.5, 31.0], "elements": "O O Si O Si Si Si O O O O Si O O O O O O O Si O Si O Si O Si Si O O Si O Si O O O O O Si O O Si O Si Si O O Si O O O O Si Si O O O Si O Si O O O O O O O O Si O Si Si O Hf O O Hf O Hf O O Hf O Hf O O O O O Hf Hf O O Hf O O O O Hf O O Hf O O O O O O O Hf Hf O O O O Hf O Hf O Hf Hf O O Hf Hf Hf O O Hf O O Hf O Hf O O O O Hf O Hf O O O O P In O O P O In O O O O O O O O O P O O O O P P O O P", "tags": "01110001101101101001010101101101101111000100010111111011000110001001110122111111122221211221121121211211112212212122222112221121222221112211212111111111111111111111111111", "positions_angstrom": [[1.367, 3.552, 9.394], [1.03, 5.043, 12.902], [6.782, 5.068, 9.923], [5.013, 3.995, 12.191], [2.68, 0.043, 7.599], [1.785, 3.06, 7.898], [7.221, 2.867, 6.283], [3.842, 0.567, 12.346], [9.264, 8.09, 11.389], [1.906, 1.447, 7.831], [6.17, 9.773, 11.645], [5.026, 5.629, 12.262], [5.672, 4.278, 8.986], [0.43, 9.346, 15.027], [5.929, 6.415, 13.394], [3.459, 10.0, 8.945], [3.539, 6.226, 12.667], [0.466, 3.497, 6.973], [2.461, 7.602, 8.925], [2.871, 1.65, 13.113], [6.526, 1.433, 5.882], [2.058, 5.936, 12.0], [8.234, 2.994, 7.635], [7.029, 0.241, 10.655], [9.153, 5.465, 6.905], [5.768, 7.896, 14.147], [8.796, 1.585, 12.593], [6.089, 9.77, 7.116], [8.458, 0.82, 11.19], [4.609, 9.667, 12.105], [8.081, 5.749, 9.223], [0.302, 8.53, 11.198], [2.164, 2.562, 11.928], [5.876, 3.805, 6.496], [1.68, 0.887, 13.901], [1.262, 7.21, 11.424], [5.883, 6.076, 10.885], [2.522, 3.43, 10.6], [10.291, 7.312, 8.218], [7.688, 7.738, 7.693], [4.943, 3.433, 7.806], [9.57, 0.518, 13.53], [8.811, 6.591, 8.026], [9.366, 3.856, 6.753], [3.839, 0.305, 6.451], [3.836, 8.66, 11.073], [5.399, 0.698, 6.848], [4.007, 2.894, 10.189], [9.695, 2.957, 12.561], [5.077, 7.762, 15.619], [2.608, 5.02, 10.808], [10.136, 4.326, 13.364], [7.087, 2.271, 14.785], [5.242, 8.067, 8.906], [7.065, 3.759, 10.821], [3.641, 2.473, 14.249], [3.756, 8.474, 9.477], [8.5, 3.417, 5.363], [6.584, 8.789, 8.283], [6.012, 1.51, 10.598], [8.921, 5.353, 13.295], [1.533, 9.385, 7.302], [3.312, 3.668, 7.596], [7.314, 9.8, 9.332], [4.679, 8.87, 13.496], [0.505, 9.265, 9.695], [5.182, 1.82, 8.038], [0.501, 10.329, 13.722], [7.317, 1.816, 13.251], [5.53, 3.02, 10.914], [1.046, 8.33, 8.481], [0.819, 9.504, 12.377], [8.608, 9.669, 23.986], [5.11, 0.605, 25.513], [8.623, 2.31, 15.335], [8.337, 0.275, 20.039], [1.595, 4.32, 21.906], [2.22, 7.473, 18.63], [8.563, 3.854, 21.942], [1.802, 7.3, 20.576], [10.434, 3.37, 21.205], [10.356, 5.537, 23.705], [1.604, 4.418, 23.99], [3.358, 0.281, 23.702], [3.357, 5.529, 23.695], [4.255, 5.466, 15.791], [10.358, 0.286, 23.694], [10.42, 10.151, 19.923], [4.356, 3.464, 15.853], [6.858, 7.005, 25.087], [1.606, 0.603, 25.515], [3.245, 4.154, 19.526], [0.6, 1.339, 18.776], [1.604, 3.045, 25.464], [5.559, 3.322, 17.388], [5.106, 9.443, 21.819], [5.103, 3.047, 25.468], [7.094, 4.409, 17.872], [3.356, 3.003, 23.508], [8.254, 6.71, 21.166], [4.016, 0.315, 19.282], [8.605, 5.857, 25.521], [1.778, 9.464, 21.916], [4.321, 1.627, 20.643], [0.946, 3.435, 18.855], [1.465, 1.98, 20.807], [10.357, 8.26, 23.508], [6.857, 8.258, 23.504], [6.763, 3.097, 21.404], [10.358, 7.007, 25.092], [5.108, 5.856, 25.51], [5.121, 6.982, 21.134], [10.358, 3.01, 23.507], [9.446, 2.017, 19.903], [3.358, 7.002, 25.083], [3.358, 8.254, 23.499], [10.359, 1.753, 25.088], [6.859, 0.286, 23.696], [6.858, 1.751, 25.092], [3.193, 3.111, 21.334], [3.484, 8.912, 19.546], [8.609, 0.604, 25.514], [1.607, 9.668, 23.986], [3.358, 1.752, 25.092], [10.598, 8.707, 21.261], [5.032, 4.012, 21.883], [8.607, 8.299, 25.46], [3.511, 8.117, 21.465], [5.107, 8.297, 25.457], [8.61, 3.045, 25.462], [5.107, 4.414, 23.989], [6.858, 5.533, 23.698], [8.608, 4.42, 23.992], [7.013, 1.194, 21.032], [6.424, 1.091, 15.722], [7.024, 3.951, 19.663], [1.61, 8.297, 25.458], [5.109, 9.668, 23.986], [10.621, 2.252, 16.815], [6.673, 8.136, 21.392], [1.61, 5.856, 25.516], [8.65, 9.48, 21.762], [6.852, 3.007, 23.511], [2.445, 0.84, 18.37], [2.203, 4.168, 18.405], [8.345, 7.206, 12.936], [1.377, 8.449, 17.132], [2.761, 3.548, 17.116], [6.604, 0.307, 17.077], [10.44, 3.924, 14.952], [7.85, 8.003, 17.814], [9.988, 5.121, 20.168], [8.892, 4.112, 16.955], [9.483, 8.034, 16.537], [9.951, 7.559, 19.572], [6.288, 6.243, 17.12], [7.217, 8.979, 19.566], [1.785, 5.621, 18.097], [4.035, 7.074, 17.746], [8.192, 6.148, 18.705], [10.593, 9.084, 16.55], [5.213, 0.362, 17.704], [7.636, 0.89, 18.036], [10.26, 10.328, 17.316], [6.221, 3.581, 14.897], [9.113, 6.31, 19.961], [9.693, 3.146, 16.088], [7.291, 8.385, 14.143], [6.936, 9.394, 16.648], [4.872, 6.597, 16.597]]}, "run_times": ["melt and quench of 2 cells with the learned potential PET-MAD, 64 runs (170 atoms): 2,141 to 4,055 s each on 4 vCPUs (AMD EPYC, Intel Xeon).", "r²SCAN relaxation, 128 runs (170 atoms): 120 to 1,456 s each on 16 vCPUs (AMD EPYC, Intel Xeon).", "HSE06 single point, 4 runs (170 atoms): 403 to 1,291 s each on 16 vCPUs (AMD EPYC, Intel Xeon)."]}